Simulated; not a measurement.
{"formula": "Rb2Pb3I8", "space_group": "C2/m", "property": "relaxed structure and formation energy", "method": {"name": "r²SCAN+rVV10", "program": "dft"}, "notes": ["A learned potential took the relaxation's first steps, and DFT finished it. No distortion of lower symmetry was looked for, except any that an order of spins or orbitals brings, so the crystal may be unstable against one.", "The values with spin–orbit coupling rest on a further run, with no atom moved. All the others leave it out. In our tests on four compounds of Pb, formation energies lay 0.12 eV per atom below measured enthalpies on average without the coupling, and 0.03 below with it.", "The hull is built from a list of measured and predicted phases of these elements, in the same method. Most of those were relaxed by a learned potential and then loosely by DFT, which in a few left the potential's cell as it was.", "Without spin–orbit coupling, which lowers free atoms of Tl, Pb, Bi and Po, the cohesive energy is too high.", "A label such as Pb1 counts that element's sites, in the structure's order.", "The formation energy is relative to bcc Rb, fcc Pb and solid I₂.", "Our list of phases has no other structure of this formula, so none was compared.", "Without spin–orbit coupling, the gap in r²SCAN+rVV10 of a halide of Tl or Pb is typically about 10% too narrow.", "With spin–orbit coupling a gap in r²SCAN+rVV10 is usually too narrow, so it needn't be nearer the real one than the gap without."], "structure": {"cell": {"a": 17.655, "b": 9.214, "c": 8.102, "beta": 107.27}, "sites": [["Rb", "4i", 0.2566, 0, 0.83], ["Pb", "2a", 0, 0, 0], ["Pb", "4h", 0, 0.2577, 0.5], ["I", "4i", 0.112, 0, 0.398], ["I", "4i", 0.3834, 0, 0.554], ["I", "8j", 0.107, 0.2461, 0.8988]], "relaxed_in": "r²SCAN+rVV10", "before_relaxation": {"source": "a calculated one from the Alexandria database", "space_group": "C2/m", "cell": {"a": 17.92, "b": 9.562, "c": 8.288, "beta": 107.91}, "sites": [["Rb", "4i", 0.2633, 0, 0.8334], ["Pb", "2a", 0, 0, 0], ["Pb", "4h", 0, 0.2577, 0.5], ["I", "4i", 0.108, 0, 0.4002], ["I", "4i", 0.3848, 0, 0.5439], ["I", "8j", 0.1081, 0.235, 0.8959]]}}, "values": {"formation_energy_eV_per_atom": -1.013, "energy_above_hull_meV_per_atom": 42, "cohesive_energy_eV_per_atom": 2.75, "band_gap_eV": 3.08, "gap_is_direct": false, "least_direct_gap_eV": 3.19, "density_g_per_cm3": 4.77, "volume_Å3_per_atom": 48.41, "magnetic_order": "none", "formation_energy_with_spin_orbit_eV_per_atom": -0.947, "band_gap_with_spin_orbit_eV": 2.37, "least_direct_gap_with_spin_orbit_eV": 2.44, "dimensions_of_bonding": 3, "is_polar": false, "nearest_neighbours_Å": {"Pb–I": 3.15, "Rb–I": 3.6}, "neighbours": {"Rb": "6 I (3 at 3.60, 2 at 3.65 and 1 at 3.67 Å) [RbI₆ trigonal prism]", "Pb1": "6 I (4 at 3.21 and 2 at 3.24 Å) [PbI₆ octahedron]", "Pb2": "6 I (2 at 3.15, 2 at 3.22 and 2 at 3.35 Å) [PbI₆ octahedron, angles 87 to 96°]", "I1": "3 Pb (1 at 3.24 and 2 at 3.35 Å) and 1 Rb at 3.67 Å", "I2": "2 Pb at 3.15 Å (90° apart) and 1 Rb at 3.60 Å", "I3": "2 Pb at 3.21 and 3.22 Å (94° apart) and 2 Rb at 3.60 and 3.65 Å"}, "lowest_mixture_of_other_formulas": [{"formula": "RbPbI3", "space_group": "Pnma", "share_of_atoms": 0.769, "formation_energy_eV_per_atom": -1.152, "structure_is_from": "the Materials Project"}, {"formula": "PbI2", "space_group": "P6_3mc", "share_of_atoms": 0.231, "formation_energy_eV_per_atom": -0.732, "structure_is_from": "the Materials Project"}], "energy_above_that_mixture_meV_per_atom": 42}, "notes_on_the_results": {"notes": ["Through its 6 I, each Pb shares edges with 4 Pb. That count leaves out Rb.", "No moments survive from a start with parallel spins.", "The band gap is indirect, from a point near k = (0, 0.56, 0) to the zone-boundary point k = (1, 0, 0). The least direct gap lies at the zone-boundary point k = (1, 0, 0). Here k is in the reciprocal axes of the conventional cell."], "on_the_method": {"known_error": "On compounds with a large volume per atom in our tests, it missed measured formation enthalpies by 0.06 eV per atom and volumes by 1.7% on average. Its competing phases and elements may have used any of our builds. Put on one zero, their energies agreed within 0.13 meV per atom in nine of ten, but about one magnetic run in fifty ended in another state."}}, "run_times": {"relaxation_and_ground_state": ["The learned potential PET-MAD, first guess at the structure, which DFT may not use (13 atoms): 10 s on 4 vCPUs (Intel Xeon).", "r²SCAN+rVV10 single point (13 atoms, 24 k-points, spin-polarised): 6 s on 16 vCPUs (AMD EPYC).", "r²SCAN+rVV10 single point (13 atoms, 12 k-points): 7 s on 4 vCPUs (AMD EPYC).", "r²SCAN+rVV10 relaxation, 2 runs (13 atoms): 10 s (24 k-points, 8 steps) and 13 s (72 k-points, 2 steps) on 16 vCPUs.", "r²SCAN+rVV10 single point with band energies, 2 runs (13 atoms, 24 k-points): 9 s (bands at 55 k-points) and 14 s (bands at 33 k-points) on 16 vCPUs.", "r²SCAN+rVV10+SOC single point with band energies, 2 runs (13 atoms, 12 k-points): 12 s (bands at 12 k-points) and 16 s (with a search for the band edges over many further k-points) on 16 vCPUs.", "Together these used 22 vCPU-minutes."]}}